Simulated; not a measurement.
{"formula": "GeSi15", "space_group": "P1", "property": "Bader charges", "method": {"name": "r²SCAN, with Bader's analysis of the density", "program": "our DFT code", "known_error": "In our tests on over 100 crystals, our DFT code's and VASP's mean charges of an element differed by 0.01 e in the median, and by about 0.3 e at most, in perchlorates, where our DFT code's match a calculation with all the electrons."}, "notes": ["Sites are numbered by element in the order of the structure's list, and are given only where an element's atoms differ by 0.05 e or more.", "A Bader charge is not an oxidation state: in a salt it's usually smaller, and in an alloy it also counts how the atoms share the space.", "Our own script averages the atoms' charges, and gives any maximum of the density on a bond between two like atoms of a non-metal or metalloid to those atoms."], "values": {"mean_charges_e": {"Ge": -0.39, "Si": 0.03}, "charges_of_unlike_sites_e": {"Si1": 0.08, "Si2": 0.01, "Si3": 0.08, "Si4": 0.01, "Si5": 0.0, "Si6": 0.0, "Si7": 0.01, "Si8": 0.18, "Si9": 0.01, "Si10": 0.0, "Si11": 0.01, "Si12": 0.0, "Si13": 0.01, "Si14": 0.08, "Si15": 0.02, "Si16": 0.0, "Si17": 0.01, "Si18": 0.0, "Si19": 0.0, "Si20": 0.0, "Si21": 0.02, "Si22": 0.0, "Si23": 0.01, "Si24": 0.08, "Si25": 0.0, "Si26": 0.08, "Si27": 0.01, "Si28": 0.0, "Si29": 0.01, "Si30": 0.08}, "mean_basin_volumes_Å3": {"Ge": 23.1, "Si": 20.1}}, "structure": {"cell": {"a": 7.718, "b": 8.628, "c": 11.573, "alpha": 107.35, "beta": 90, "gamma": 116.57}, "sites": [["Ge", "1a", 0, 0, 0], ["Ge", "1a", 0.1883, 0.8741, 0.2509], ["Si", "1a", 0.0295, 0.5575, 0.1235], ["Si", "1a", 0.0632, 0.6244, 0.7505], ["Si", "1a", 0.0952, 0.1892, 0.8727], ["Si", "1a", 0.125, 0.2498, 0.5003], ["Si", "1a", 0.1564, 0.8118, 0.6255], ["Si", "1a", 0.2192, 0.4371, 0.3753], ["Si", "1a", 0.2507, 0.4994, 0.9998], ["Si", "1a", 0.2864, 0.0656, 0.1255], ["Si", "1a", 0.3133, 0.1243, 0.7494], ["Si", "1a", 0.3443, 0.6876, 0.8758], ["Si", "1a", 0.3757, 0.749, 0.5016], ["Si", "1a", 0.4065, 0.3117, 0.6246], ["Si", "1a", 0.4391, 0.3762, 0.2508], ["Si", "1a", 0.4725, 0.9376, 0.3781], ["Si", "1a", 0.5012, 0.0001, 0.0001], ["Si", "1a", 0.5316, 0.5623, 0.1253], ["Si", "1a", 0.5619, 0.6235, 0.7506], ["Si", "1a", 0.5939, 0.1865, 0.8748], ["Si", "1a", 0.6264, 0.2507, 0.5004], ["Si", "1a", 0.6566, 0.8118, 0.6265], ["Si", "1a", 0.6871, 0.8742, 0.251], ["Si", "1a", 0.7196, 0.4383, 0.3757], ["Si", "1a", 0.7492, 0.4979, 1], ["Si", "1a", 0.7789, 0.0629, 0.1275], ["Si", "1a", 0.8126, 0.1252, 0.7495], ["Si", "1a", 0.8421, 0.6828, 0.874], ["Si", "1a", 0.8749, 0.7499, 0.5014], ["Si", "1a", 0.9071, 0.313, 0.6251], ["Si", "1a", 0.9375, 0.3747, 0.251], ["Si", "1a", 0.9664, 0.9376, 0.377]], "relaxed_in": "r²SCAN", "starting_structure": "a calculated one from the Open Quantum Materials Database"}, "ground_state": {"method": "r²SCAN", "program": "our DFT code", "energy_above_hull_meV_per_atom": 2, "magnetic_order": "none"}, "notes_on_the_results": {"notes": ["The remaining notes are on the crystal's structure and ground state.", "At its size, the gap in r²SCAN is typically 20 to 40% too narrow, by our tests, and can be under half the real one."]}, "run_times": {"this_property": ["Our DFT code, r²SCAN single point with Bader charges (32 atoms, 75 k-points): 33 s on 16 vCPUs (AMD EPYC)."]}}